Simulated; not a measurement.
{"formula": "Ca2MgAs2", "space_group": "Cmc2_1", "property": "Pockels effect", "method": {"name": "r²SCAN perturbation theory for χ⁽²⁾, the Raman tensors and the Born charges, and r²SCAN+rVV10 finite displacements for the vibrations at Γ, in a clamped cell at 0 K and at low optical frequency", "program": "The DFT code, with our own scripts for combining those by Veithen, Gonze and Ghosez's formula", "known_error": "In our tests on ten bulk crystals with gaps over 1.5 eV in r²SCAN, a main entry was typically 16% from the measured one and 0.6 to 1.3 times it, but three or four times off against films of AlN and GaN, and other entries were rougher."}, "notes": ["r is in Voigt's notation, with x, y and z along a, b and c. Symmetry gives the entries that aren't listed, and all change sign in the inverted crystal.", "Each largest value is over all polarisations of the light and directions of the field. The field's sense, which isn't given, is the one that makes r positive, and its parts' signs follow that.", "A field E changes the refractive index n by −n³rE/2.", "The remaining notes are on the crystal's structure and ground state.", "The gap in r²SCAN+rVV10 is typically 20 to 30% too narrow, by our tests."], "structure": {"cell": {"a": 4.284, "b": 16.198, "c": 7.205}, "sites": [["Ca", "4a", 0, 0.0345, 0], ["Ca", "4a", 0, 0.2013, 0.3364], ["Mg", "4a", 0, 0.4022, 0.157], ["As", "4a", 0, 0.1767, 0.7513], ["As", "4a", 0, 0.4383, 0.7918]], "relaxed_in": "r²SCAN+rVV10", "starting_structure": "a calculated one, made by putting other elements into a structure from the Materials Project or the Crystallography Open Database and relaxing it with the learned potential PET-OMat"}, "values": {"largest_r_pm_per_V": 1.72, "largest_n3r_pm_per_V": 37.3, "largest_n3r_over_the_permittivity_along_the_field_pm_per_V": 2.48, "of_the_largest_r": {"light_polarised": "along b", "field": "along c", "electrons_part_pm_per_V": 0.69, "ions_part_pm_per_V": 1.02, "clamped_permittivity_along_the_field": 15.0, "vibrations_that_give_most": [{"frequency_cm-1": 116, "part_pm_per_V": 0.67, "kinetic_energy": "50% on As and 45% on Ca"}, {"frequency_cm-1": 192, "part_pm_per_V": -0.5, "kinetic_energy": "67% on Ca and 26% on As"}, {"frequency_cm-1": 173, "part_pm_per_V": 0.49, "kinetic_energy": "75% on Ca and 16% on As"}]}, "r_pm_per_V": {"r23": 1.72, "r42": 1.09, "r13": 0.51, "r51": -0.45, "r33": 0.32}, "electrons_parts_pm_per_V": {"r23": 0.69, "r42": 0.7, "r13": -0.32, "r51": -0.33, "r33": 0.35}, "ions_parts_pm_per_V": {"r23": 1.02, "r42": 0.39, "r13": 0.84, "r51": -0.12, "r33": -0.03}, "refractive_indices_for_light_polarised": {"along a": 2.797, "along b": 2.791, "along c": 2.778}}, "ground_state": {"method": "r²SCAN+rVV10", "program": "dft", "energy_above_hull_meV_per_atom": 0, "magnetic_order": "none"}, "notes_on_the_results": {"notes": ["The electrons' response keeps r²SCAN's own gap, which is about 1.6 eV on its k-mesh, though a mesh can miss the band edges. The cell is clamped, as above its acoustic resonances, so the part that a piezoelectric strain adds is left out.", "The product n³r is largest for about the same light and field as r.", "The ratio of n³r to the clamped permittivity along the field is largest for about the same light and field as r."]}, "run_times": {"this_property": ["r²SCAN DFPT Raman tensors and χ⁽²⁾ with their ground state (10 atoms, 48 k-points, 162-point k-mesh for the density and further k-points of its own for the field's response): 4.1 min on 16 vCPUs (AMD EPYC).", "r²SCAN+rVV10 finite-difference Γ-point phonons with their ground state (10 atoms, 60 k-points): 50 s on 16 vCPUs (AMD EPYC).", "r²SCAN DFPT permittivity and Born charges with their ground state (10 atoms, 60 k-points, further k-points of its own for the field's response): 27 s on 16 vCPUs (AMD EPYC).", "Together these used 87 vCPU-minutes."]}}